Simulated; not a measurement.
{"formula": "Gd4CoAt5", "space_group": "P-1", "property": "Mössbauer parameters", "of": {"nucleus": "155Gd"}, "method": {"name": "r²SCAN+rVV10", "program": "dft", "known_error": "In our tests its isomer shifts missed 17 measured ones by 0.02 mm/s on average, of a range of 0.7."}, "notes": ["The parameters are for atoms at rest. Velocities are for the γ ray of 86.5 keV. The coupling is eQVzz, for the ground level's tabulated quadrupole moment Q of +1270 mb (Stone, IAEA, INDC(NDS)-0833, 2021). A site's number counts its element's sites in the structure's order.", "The isomer shift is against a source in SmPd₃, from the density at the nucleus by a straight line that is fitted to the measured shifts of 17 sites. Thirteen of those sites are in closely related silicides, and none is in an oxide. In our tests on three metals, Vzz was 0.4 to 1.6 times the measured one.", "Spin–orbit coupling is left out, which can move the gradients at and beside Gd and At. In our tests it moved some heavy elements' by next to nothing, and Bi's in Bi₂Se₃ by over half.", "The gradients are those of the magnetic state, whose order, uneven filling of the orbitals or slight distortion can give a site a gradient or an asymmetry that the structure's symmetry forbids.", "Where the asymmetry is near 1, the signs and Vzz's axis say little.", "The remaining notes are on the crystal's structure and ground state.", "Nearly all the compounds of At from which the hull is built are copies of like elements' compounds, so a missing competing phase is likelier than usual.", "Spin–orbit coupling, left out unless a result names it, is strong in At. In our r²SCAN tests it raised four astatides' formation energies by 0.2 eV per At atom, lowered KAtF₄'s by as much, and narrowed the astatides' gaps by up to 0.9 eV.", "r²SCAN+rVV10 can give a metal moments that are too large, or that the real one lacks, and can choose the wrong order."], "caution": "The crystal's structure or ground state is in some doubt; see the notes after the results.", "structure": {"cell": {"a": 4.228, "b": 8.993, "c": 9.883, "alpha": 102.69, "beta": 102.18, "gamma": 91.17}, "sites": [["Gd", "2i", 0.1342, 0.0681, 0.2696], ["Gd", "2i", 0.472, 0.2037, 0.0004], ["Co", "1a", 0, 0, 0], ["At", "1c", 0, 0.5, 0], ["At", "2i", 0.3206, 0.6529, 0.6585], ["At", "2i", 0.3363, 0.1772, 0.6518]], "relaxed_in": "r²SCAN+rVV10", "starting_structure": "a guess, made by putting other elements into another crystal's structure, with its cell estimated from like compounds, by learned potentials and a fit to DFT's volumes"}, "values": {"sites": {"Gd1": {"isomer_shift_mm_per_s": 0.47, "quadrupole_coupling_mm_per_s": 1.16, "Vzz_1e21_V_per_m2": 2.64, "asymmetry": 0.81, "Vzz_axis": "at 87° to its shortest bond (to Co)"}, "Gd2": {"isomer_shift_mm_per_s": 0.36, "quadrupole_coupling_mm_per_s": 5.33, "Vzz_1e21_V_per_m2": 12.1, "asymmetry": 0.68, "Vzz_axis": "at 85° to its shortest bond (to Co)"}}, "mean_isomer_shift_mm_per_s": 0.41}, "ground_state": {"method": "r²SCAN+rVV10", "program": "dft", "energy_above_hull_meV_per_atom": 0, "magnetic_order": "antiferromagnetic", "kind_of_order_is_decided_in_this_method": false}, "notes_on_the_results": {"notes": ["No hyperfine field is given, since in our tests at Eu and Gd its contact part was 3 to 8 times the whole measured field.", "The remaining notes are on the crystal's structure and ground state.", "The crystal's relaxation began in space group C2/m with 10 atoms in the primitive cell, and didn't keep that symmetry.", "The magnetic order is undecided, since the lowest states are too close to rank with confidence.", "Against the structure on which the magnetic orders were first compared, the lowest one's relaxation strains the crystal by up to 1.1% and shifts atoms by up to 0.12 Å.", "The ground state's bands, in r²SCAN+rVV10, touch or overlap only slightly, and that functional can close a real gap."]}, "run_times": {"this_property": ["r²SCAN+rVV10 single point with electric field gradients (20 atoms, 280 k-points, spin-polarised): 6.0 min on 32 vCPUs (Intel Xeon).", "r²SCAN+rVV10 single point with electric field gradients (20 atoms, 144 k-points, spin-polarised): 14 min on 16 vCPUs (Intel Xeon).", "Together these used 6.9 vCPU-hours."]}}